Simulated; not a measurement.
{"formula": "SrNiF5", "space_group": "C2/c", "property": "infrared spectrum", "method": {"name": "r²SCAN+U (U = 2.4 eV on Ni), from the harmonic vibrations at Γ and the Born charges, with those charges from Berry phases, and with the electronic permittivity in HSE06", "program": "dft", "known_error": "In our tests of r²SCAN on 200 measured infrared and Raman lines of 41 crystals, half of the frequencies were within 1.6% and nine in ten within 7%, soft ones worst, but no intensity was compared with a measurement; none of those tests was on a magnet."}, "notes": ["In our tests HSE06's electronic permittivity was 5% below the measured one in MnO, and 7 to 25% below PBEsol+U's in four oxides.", "By symmetry, the optical modes are 8Ag + 10Bg, seen in Raman spectra alone; and 10Au + 11Bu, seen in infrared spectra alone.", "Only a few kinds of bond are examined in naming a mode's motion, so it may also stretch others.", "The lines are at their harmonic, transverse frequencies, and a negative one is imaginary. Stability away from Γ wasn't calculated. Intensities are areas, averaged over directions and for a mole of the formula as it's written. A relative one has the largest as 100, and is null where symmetry forbids the line. Brackets give the direction of the field that is absorbed. Only the main shares of the kinetic energy are given.", "The remaining notes are on the crystal's structure and ground state.", "In our tests on five chlorides and bromides, the gap in r²SCAN with a U was up to 1.5 eV too narrow. We have tested no fluoride, whose gap may be several eV too narrow.", "r²SCAN+U can choose the wrong magnetic order, or give one to a crystal that really has none."], "caution": "Some of these results are doubtful; see the notes after them.", "structure": {"cell": {"a": 9.234, "b": 6.414, "c": 7.973, "beta": 115.95}, "sites": [["Sr", "4e", 0, 0.4496, 0.25], ["Ni", "4a", 0, 0, 0], ["F", "4e", 0, 0.0619, 0.25], ["F", "8f", 0.0154, 0.2833, 0.977], ["F", "8f", 0.2134, 0.0221, 0.6105]], "relaxed_in": "r²SCAN+U (U = 2.4 eV on Ni)", "starting_structure": "a calculated one, made by putting other elements into a structure from the Materials Project or the Crystallography Open Database and relaxing it with the learned potential PET-OMat"}, "values": {"infrared_active_lines": 21, "strongest_line_cm-1": 639, "its_intensity_km_per_mol": 515, "total_intensity_km_per_mol": 1721, "highest_polar_longitudinal_frequency_cm-1": 718, "lines": [{"frequency_cm-1": -22, "symmetry": "Bg", "relative_intensity": null, "raman_active": true, "kinetic_energy": "F 99%"}, {"frequency_cm-1": 30, "symmetry": "Bg", "relative_intensity": null, "raman_active": true, "kinetic_energy": "F 100%"}, {"frequency_cm-1": 31, "symmetry": "Ag", "relative_intensity": null, "raman_active": true, "kinetic_energy": "F 100%"}, {"frequency_cm-1": 120, "symmetry": "Bu (⊥ b)", "relative_intensity": 3, "raman_active": false, "kinetic_energy": "F 52%, Ni 25%, Sr 22%"}, {"frequency_cm-1": 123, "symmetry": "Ag", "relative_intensity": null, "raman_active": true, "kinetic_energy": "Sr 92%"}, {"frequency_cm-1": 126, "symmetry": "Bu (⊥ b)", "relative_intensity": 3, "raman_active": false, "kinetic_energy": "F 51%, Sr 28%, Ni 21%"}, {"frequency_cm-1": 138, "symmetry": "Au (∥ b)", "relative_intensity": 2, "raman_active": false, "kinetic_energy": "F 66%, Ni 28%"}, {"frequency_cm-1": 139, "symmetry": "Bg", "relative_intensity": null, "raman_active": true, "kinetic_energy": "Sr 98%"}, {"frequency_cm-1": 150, "symmetry": "Ag", "relative_intensity": null, "raman_active": true, "kinetic_energy": "F 98%"}, {"frequency_cm-1": 166, "symmetry": "Au (∥ b)", "relative_intensity": 0, "raman_active": false, "kinetic_energy": "F 70%, Ni 30%"}, {"frequency_cm-1": 172, "symmetry": "Bu (⊥ b)", "relative_intensity": 21, "raman_active": false, "kinetic_energy": "Sr 56%, F 37%"}, {"frequency_cm-1": 174, "symmetry": "Au (∥ b)", "relative_intensity": 18, "raman_active": false, "kinetic_energy": "Sr 46%, F 46%"}, {"frequency_cm-1": 178, "symmetry": "Bg", "relative_intensity": null, "raman_active": true, "kinetic_energy": "Sr 92%"}, {"frequency_cm-1": 206, "symmetry": "Ag", "relative_intensity": null, "raman_active": true, "kinetic_energy": "F 100%"}, {"frequency_cm-1": 211, "symmetry": "Bu (⊥ b)", "relative_intensity": 0, "raman_active": false, "kinetic_energy": "F 97%"}, {"frequency_cm-1": 244, "symmetry": "Bg", "relative_intensity": null, "raman_active": true, "kinetic_energy": "F 99%"}, {"frequency_cm-1": 251, "symmetry": "Bu (⊥ b)", "relative_intensity": 0, "raman_active": false, "kinetic_energy": "F 67%, Ni 23%"}, {"frequency_cm-1": 256, "symmetry": "Au (∥ b)", "relative_intensity": 9, "raman_active": false, "kinetic_energy": "F 87%"}, {"frequency_cm-1": 264, "symmetry": "Bg", "relative_intensity": null, "raman_active": true, "kinetic_energy": "F 95%"}, {"frequency_cm-1": 266, "symmetry": "Ag", "relative_intensity": null, "raman_active": true, "kinetic_energy": "F 100%"}, {"frequency_cm-1": 267, "symmetry": "Au (∥ b)", "relative_intensity": 1, "raman_active": false, "kinetic_energy": "F 78%, Ni 20%"}, {"frequency_cm-1": 278, "symmetry": "Bg", "relative_intensity": null, "raman_active": true, "kinetic_energy": "F 100%"}, {"frequency_cm-1": 290, "symmetry": "Au (∥ b)", "relative_intensity": 0, "raman_active": false, "kinetic_energy": "F 71%, Ni 28%"}, {"frequency_cm-1": 292, "symmetry": "Bu (⊥ b)", "relative_intensity": 6, "raman_active": false, "kinetic_energy": "F 77%, Ni 22%"}, {"frequency_cm-1": 305, "symmetry": "Bu (⊥ b)", "relative_intensity": 1, "raman_active": false, "kinetic_energy": "F 68%, Ni 28%"}, {"frequency_cm-1": 311, "symmetry": "Ag", "relative_intensity": null, "raman_active": true, "kinetic_energy": "F 95%"}, {"frequency_cm-1": 312, "symmetry": "Bu (⊥ b)", "relative_intensity": 67, "raman_active": false, "kinetic_energy": "F 60%, Ni 36%"}, {"frequency_cm-1": 320, "symmetry": "Au (∥ b)", "relative_intensity": 0, "raman_active": false, "kinetic_energy": "F 73%, Ni 26%"}, {"frequency_cm-1": 339, "symmetry": "Bg", "relative_intensity": null, "raman_active": true, "kinetic_energy": "F 98%", "motion": "stretches Ni–F"}, {"frequency_cm-1": 377, "symmetry": "Au (∥ b)", "relative_intensity": 2, "raman_active": false, "kinetic_energy": "F 51%, Ni 48%"}, {"frequency_cm-1": 386, "symmetry": "Bu (⊥ b)", "relative_intensity": 20, "raman_active": false, "kinetic_energy": "F 95%", "motion": "stretches Ni–F"}, {"frequency_cm-1": 432, "symmetry": "Ag", "relative_intensity": null, "raman_active": true, "kinetic_energy": "F 100%", "motion": "stretches Ni–F"}, {"frequency_cm-1": 464, "symmetry": "Bg", "relative_intensity": null, "raman_active": true, "kinetic_energy": "F 100%", "motion": "stretches Ni–F"}, {"frequency_cm-1": 548, "symmetry": "Bu (⊥ b)", "relative_intensity": 2, "raman_active": false, "kinetic_energy": "F 57%, Ni 43%", "motion": "stretches Ni–F"}, {"frequency_cm-1": 549, "symmetry": "Au (∥ b)", "relative_intensity": 75, "raman_active": false, "kinetic_energy": "F 57%, Ni 43%", "motion": "stretches Ni–F"}, {"frequency_cm-1": 585, "symmetry": "Bg", "relative_intensity": null, "raman_active": true, "kinetic_energy": "F 99%", "motion": "stretches Ni–F"}, {"frequency_cm-1": 587, "symmetry": "Ag", "relative_intensity": null, "raman_active": true, "kinetic_energy": "F 100%", "motion": "stretches Ni–F"}, {"frequency_cm-1": 639, "symmetry": "Bu (⊥ b)", "relative_intensity": 100, "raman_active": false, "kinetic_energy": "F 60%, Ni 40%", "motion": "stretches Ni–F"}, {"frequency_cm-1": 659, "symmetry": "Au (∥ b)", "relative_intensity": 1, "raman_active": false, "kinetic_energy": "F 62%, Ni 38%", "motion": "stretches Ni–F"}]}, "ground_state": {"method": "r²SCAN+U", "program": "dft", "energy_above_hull_meV_per_atom": 31, "magnetic_order": "antiferromagnetic"}, "notes_on_the_results": {"notes": ["The Born charges, as means over directions and each element's atoms, are 2.64 for Sr, 2.57 for Ni and −1.04 for F. A line's dipole needn't follow from the mean Born charges, since their principal values run from −2.02 to −0.43 for F.", "The lowest vibration at Γ, at 22i cm⁻¹, is too near zero to tell whether the crystal would distort.", "The remaining notes are on the crystal's structure and ground state.", "The crystal lies 31 meV per atom above another structure of this formula, one built by analogy with a form of BaMnF₅, in space group P2_12_12_1."]}, "run_times": {"this_property": ["r²SCAN+U finite-difference Γ-point phonons with their ground state (14 atoms, 75 k-points, spin-polarised): 9.1 min on 16 vCPUs (Intel Xeon).", "r²SCAN+U single point with Berry-phase polarisation, 22 runs (14 atoms, 5×5×5 k-mesh, spin-polarised): 15 to 45 s each on 16 vCPUs, summing to 12 min.", "HSE06 single point (14 atoms, 30 k-points, spin-polarised): 5.4 min on 16 vCPUs (Intel Xeon).", "HSE06 DFPT permittivity and Born charges with their ground state (14 atoms, 30 k-points, further k-points of its own for the field's response, spin-polarised): 12 min on 32 vCPUs (AMD EPYC).", "Together these used 14 vCPU-hours."]}}